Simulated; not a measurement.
{"fragment": "CH3C(CH2)NH2", "formula": "C3H7N", "face": "Pt(111)", "about": "Part of a network of reactions for the thermal atomic layer deposition of Pt on itself. The slab was cut from the crystal at rev-vdW-DF2's lattice (a = 3.954 Å), and is 6.8 Å thick, with its lowest 50% of atoms held. In rev-vdW-DF2's tests of this slab with Cl, CO and an adatom, a finer k-mesh than the energies' moved an energy of adsorption by up to 0.02 eV (1.5%), a wider cell (where the site was the same) by 0.03 eV (1.7%), and more held layers by 0.04 eV (2.7%), where the percentages are of those energies' mean size.", "method": "Plane-wave PAW DFT. rev-vdW-DF2 made the structures and vibrations, from starts that learned potentials proposed, and r²SCAN+rVV10, optB88-vdW and RPBE are single points on those structures. optB88-vdW is close kin to rev-vdW-DF2, so their agreement shows little, and RPBE has no dispersion, so it binds large fragments too weakly. A star marks what is adsorbed. Each fragment is alone in its cell on a clean face, where a film that grows is crowded and rough. Energies are electronic, with no zero-point energy unless they say so. The slab is Pt76, with its lowest 38 atoms held, in a cell of 1.29 nm² by 25 Å, with a dipole correction. Its k-mesh is 2×2 shifted for structures and 3×3 shifted for energies, which are extrapolated from a Gaussian smearing of 0.2 eV. Each energy had a search for lower electronic states. rev-vdW-DF2's also tested for a magnet, and the other methods have spin only where it found one. Free molecules and solids were relaxed in rev-vdW-DF2 too, in cells and meshes of their own, and each method has one cutoff for them and the slab. Atoms count as bonded within 1.22 times the sum of their covalent radii plus 0.1 Å, and hollows of different stacking aren't told apart. Wavenumbers are with the slab held still, so by the reduced mass the stretch of a bond to one of its atoms is too low, by up to about half where that atom is much the lighter.", "search": "The learned potential PET-MAD relaxed 112 starts, which were made by docking it at random sites. It then tried 64 changes to the lowest. Another learned potential relaxed 144 more starts. DFT relaxed 5 of the proposed structures.", "known_errors": ["Against 9 binding energies of H, O and small molecules on Ru, Rh and Ir, derived from measurements, the mean absolute error was 0.33 eV (29% of the mean size) in rev-vdW-DF2, 0.49 (43%) in r²SCAN+rVV10, 0.33 (29%) in optB88-vdW and 0.29 (25%) in RPBE. In rev-vdW-DF2, all of them were too strong. RPBE's error is mostly that of NH₃ and two alkanes, which it binds too weakly or not at all. In rev-vdW-DF2, 7 differences between them of over 0.2 eV (0.61 on average) were 25% off, and 100% had the right sign. So rev-vdW-DF2 missed our pass mark (0.2 eV and 25%, with differences under 50% off and 85% right in sign). Trends between faces are barely tested. No measured case had a halogen, a precursor or a large ligand, or was on Mo or a compound.", "A random 75 early fragments were searched again, about three times as hard and from another seed. In rev-vdW-DF2 that found a state over 0.1 eV lower (3% of a mean formation energy) in 6 of them, by at most 0.8 eV. The larger ones among them had had about 50 to 65 starts on PET-MAD, where later ones have 112."], "adsorption_energy_eV": {"reaction": "CH3C(CH2)NH2(g) → CH3C(CH2)NH2*", "rev-vdW-DF2": -2.05, "r²SCAN+rVV10": -2.43, "optB88-vdW": -1.98, "RPBE": -0.69, "range": "1.74 eV, 97% of their mean size (0.45 eV without RPBE)", "signs": "agree"}, "formation_energy_eV": {"reaction": "3 CH4(g) + NH3(g) → CH3C(CH2)NH2* + 4 H2(g)", "rev-vdW-DF2": 1.19, "r²SCAN+rVV10": 1.21, "optB88-vdW": 1.23, "RPBE": 2.96, "range": "1.77 eV, 107% of their mean size (0.04 eV without RPBE)", "signs": "agree"}, "desorption": {"about": "Whole, by detailed balance with an ideal gas, assuming that every collision sticks with no barrier, on 15 sites a nm². It may react sooner. The adsorbate's atoms vibrate harmonically on a rigid slab, with imaginary modes and those under 50 cm⁻¹ raised to that, which understates the entropy of what is loosely bound.", "°C": [200, 300, 400], "rev-vdW-DF2_zero_point_change_on_adsorbing_eV": 0.08, "free_energy_of_adsorption_at_10_Pa_eV": {"rev-vdW-DF2": [-0.56, -0.25, 0.05], "r²SCAN+rVV10": [-0.94, -0.63, -0.33], "optB88-vdW": [-0.49, -0.19, 0.12]}, "log10_rate_constant_per_s": {"rev-vdW-DF2": [-1.9, 1.8, 4.3], "r²SCAN+rVV10": [-6.0, -1.6, 1.5], "optB88-vdW": [-1.2, 2.4, 4.8], "range": [4.8, 4.0, 3.3]}, "unbound_at_this_structure_or_too_weakly_bound_for_a_rate_in": ["RPBE"]}, "in_rev-vdW-DF2": {"bonded": "C to 1 Pt (×2); N to 1 Pt", "bonds_to_the_slab_Å": {"C1–Pt(s)": [2.08], "C4–Pt(s)": [2.12], "N9–Pt(s)": [2.12]}, "own_bonds_Å": {"C1–C4": 1.5, "C4–C5": 1.52, "C4–N9": 1.49}, "bader_charge_e": 0.19, "bader_charges_e": {"C1": -0.06, "C4": 0.24, "C5": 0.02, "N9": -0.92}, "work_function_eV": {"clean": 5.95, "with_it": 4.83}, "d_band_centre_of_the_bonded_atoms_when_clean_eV": -2.18, "largest_move_of_a_slab_atom_Å": 0.18, "wavenumbers_cm-1": "134 147 152 228 268 347 369 464 512 596 675 730 781 920 976 989 1025 1037 1078 1157 1247 1350 1400 1418 1429 1545 2894 2912 2986 3022 3029 3294 3378", "poses_and_their_eV_above_it_on_the_structures_mesh": [["C to 1 Pt (×2); N to 1 Pt", 0.0], ["C to 1 Pt", 0.26], ["C to 1 Pt (×2); N to 1 Pt", 0.34]], "structure_Å": "C1 0.00 0.00 2.09; H2 -0.40 -0.96 2.45; H3 -0.46 0.84 2.65; C4 1.50 0.02 2.08; C5 2.21 -0.79 3.15; H6 1.91 -1.85 3.08; H7 3.30 -0.74 3.03; H8 1.94 -0.42 4.15; N9 1.93 1.44 2.06; H10 1.36 2.04 2.67; H11 2.93 1.54 2.32; Pt(s) -0.57 0.31 0.11; Pt(s) 2.02 -0.72 0.16; Pt(s) 1.73 2.07 0.05"}, "run_times": ["a search for a fragment's poses with the learned potential PET-MAD (87 atoms): 445 s on 16 vCPUs (AMD EPYC).", "relaxations with a learned potential, and not DFT (87 atoms): 15 s on one shared H100.", "rev-vdW-DF2 relaxation of a slab, 6 runs (76 to 87 atoms): 85 to 1,086 s each on 16 vCPUs (AMD EPYC, Intel Xeon).", "rev-vdW-DF2 single point on a slab, with a search for lower electronic states, 3 runs (76 to 87 atoms): 26 to 493 s each on 16 vCPUs (AMD EPYC).", "r²SCAN+rVV10 single point on a slab, with a search for lower electronic states, 2 runs (76 to 87 atoms): 201 to 496 s each on 16 vCPUs (AMD EPYC, Intel Xeon).", "optB88-vdW single point on a slab, with a search for lower electronic states, 2 runs (76 to 87 atoms): 87 to 106 s each on 16 vCPUs (AMD EPYC).", "RPBE single point on a slab, with a search for lower electronic states, 2 runs (76 to 87 atoms): 57 to 88 s each on 16 vCPUs (AMD EPYC, Intel Xeon).", "rev-vdW-DF2 force constants of an adsorbate by finite differences in the DFT code, 2 runs (87 atoms): 722 to 1,233 s each on 16 vCPUs (AMD EPYC)."]}